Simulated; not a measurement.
{"formula": "CePtSb", "space_group": "F-43m", "property": "Bader charges", "method": {"name": "r²SCAN+rVV10, with Bader's analysis of the density", "program": "our DFT code", "known_error": "In our tests on over 100 crystals, our DFT code's and VASP's mean charges of an element differed by 0.01 e in the median, and by about 0.3 e at most, in perchlorates, where our DFT code's match a calculation with all the electrons."}, "notes": ["A Bader charge is not an oxidation state: in a salt it's usually smaller, and in an alloy it also counts how the atoms share the space.", "Our own script averages the atoms' charges, and gives any maximum of the density on a bond between two like atoms of a non-metal or metalloid to those atoms.", "The values leave out spin–orbit coupling.", "The remaining notes are on the crystal's structure and ground state.", "r²SCAN leaves the 4f electron of trivalent Ce at the Fermi level, which can make an insulator a metal. A partly filled 4f shell has several states in r²SCAN, and a calculation can end in one that is up to 0.1 eV per atom above the lowest.", "r²SCAN+rVV10 can choose the wrong magnetic order, or give one to a crystal that really has none."], "caution": "The crystal's structure or ground state is in some doubt; see the notes after the results.", "values": {"mean_charges_e": {"Ce": 1.56, "Pt": -1.23, "Sb": -0.33}, "mean_basin_volumes_Å3": {"Ce": 20.8, "Pt": 25.4, "Sb": 29.9}}, "structure": {"cell": {"a": 6.729}, "sites": [["Ce", "4a", 0, 0, 0], ["Pt", "4c", 0.25, 0.25, 0.25], ["Sb", "4b", 0.5, 0.5, 0.5]], "relaxed_in": "r²SCAN+rVV10", "starting_structure": "a calculated one, made by putting other elements into a structure from the Materials Project or the Crystallography Open Database and relaxing it with the learned potential PET-OMat"}, "ground_state": {"method": "r²SCAN+rVV10", "program": "our DFT code", "energy_above_hull_meV_per_atom": 14, "magnetic_order": "ferromagnetic", "kind_of_order_is_decided_in_this_method": false}, "notes_on_the_results": {"notes": ["The remaining notes are on the crystal's structure and ground state.", "The crystal lies 14 meV per atom above another structure of this formula, one built by analogy with a form of NdPtSb, in space group P6_3mc.", "The magnetic order is undecided, since the lowest states are too close to rank with confidence.", "The gap depends on the order: in r²SCAN+rVV10 and on the same k-points, another state, with opposed spins and no net moment, has a gap that is 0.09 eV wider.", "In our tests on intermetallic compounds and pnictides of trivalent Ce, HSE06 closed so narrow a gap in about half, and widened it in most others. So the gap in r²SCAN+rVV10 can be too wide as well as too narrow, and the crystal may be a metal."]}, "run_times": {"this_property": ["Our DFT code, r²SCAN+rVV10 single point with Bader charges (3 atoms, 8×8×8 k-mesh, spin-polarised): 80 s on 4 vCPUs (Intel Xeon)."]}}